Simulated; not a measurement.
{"formula": "NaBrO3", "space_group": "P2_13", "property": "the elastic constants, and the bulk, shear and Young's moduli", "method": {"name": "small strains, starting from the crystal as relaxed in SCAN", "program": "VASP 6.6.1", "run_in": "SCAN", "as_run": ["VASP strained the relaxed crystal, in SCAN."], "in_general": "The cell is strained slightly along each independent direction, its atoms are relaxed, and the elastic constants are read from the stresses, in the ground state's own method and magnetic order. The moduli are Hill's means for a dense polycrystal at 0 K. They say how a perfect crystal gives at first, and nothing of when it yields or breaks. Our DFT code, VASP or ABINIT gives the forces and stresses, and our own scripts fit the constants to them. Outside our DFT code they also relax the atoms, and they correct VASP's stress for its cutoff."}, "notes": ["VASP strained the relaxed crystal, in SCAN."], "values": {"bulk_modulus_in_GPa": 36, "shear_modulus_in_GPa": 21, "Young's_modulus_in_GPa": 53}, "structure": {"cell": {"a": 6.623}, "sites": [["Na", "4a", 0.0775, 0.0775, 0.0775], ["Br", "4a", 0.403, 0.403, 0.403], ["O", "12b", 0.0054, 0.2166, 0.4011]], "relaxed_in": "SCAN", "starting_structure": "a measured one from the Crystallography Open Database"}, "notes_on_the_results": {"notes": ["Elastic constants in GPa (atoms relaxed under strains of about 1%): C₁₁ = 69.6, C₁₂ = 19.4, C₄₄ = 18.9.", "A polycrystal, by Hill's mean: bulk modulus 36.1 GPa, shear modulus 21.2 GPa, Young's modulus 53.2 GPa, Poisson's ratio 0.25."]}, "run_times": {"this_calculation": ["The learned potential PET-OMat, finite-difference Hessian to precondition DFT's relaxation, 3 runs (20 atoms): 11 to 12 s each on 4 vCPUs (AMD EPYC), summing to 35 s.", "VASP, SCAN relaxation in a fixed cell for the elastic constants, 3 runs (20 atoms, 54 k-points): from 4.9 min (4 steps) to 20 min (16 steps) on 16 vCPUs (Intel Xeon), summing to 42 min.", "Together these used 11 vCPU-hours."]}}